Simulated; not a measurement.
{"series": "recombinative desorption, as the face changes (reaction: H* + H* → H₂(g); crystal: InN; cover of the other sites: none; at two bonded surface atoms (In–H and N–H))", "what_changes": "the face", "about": "These values are gathered from the members' own records, and the series may have further members that aren't given here. A pair of members is compared in the methods that have both. The methods disagree on it if two put it in opposite orders, each by more than any stated margin, and it's otherwise too close to tell if one is within that margin. Signs are counted likewise. A percentage is null where the mean size is within the margin. Agreement between methods doesn't show that they're right.", "quantities": [{"quantity": "the barrier from the lowest earlier minimum on the surface to the saddle, in eV", "methods_and_checks": ["Plane-wave PAW DFT on slabs in the DFT code, with no zero-point terms. A learned potential proposed the structures, r²SCAN+rVV10 converged them, and any other method is a single point on those. This sort of step missed our check against measurements. Against 6 measured barriers to the desorption of H₂ from Si, Ge and diamond, and of HCl and HBr from Ge, with zero-point terms added and the lowest of our mechanisms for each, r²SCAN+rVV10 was off by 0.33 eV on average (15% of their mean size), and too high in 4. On the same structures the error was 0.34 eV (15%) in HSE06-D3(BJ), 0.43 eV (19%) in rev-vdW-DF2, 0.49 eV (21%) in RPBE. Of 8 differences over 0.3 eV between those cases, r²SCAN+rVV10 had the right sign in 8, and was off by 0.63 eV (39%) on average. Most of the references rest on desorption peaks with an assumed prefactor, and are uncertain by about 15%. The largest misses, on diamond, are each for one mechanism. RPBE has no dispersion term, so can put a state that dispersion binds, as it does a large adsorbed molecule, far too high. The methods' agreement is therefore also counted without it."], "members": [{"member": "(10-10)", "r²SCAN+rVV10": 2.44, "HSE06-D3(BJ)": 2.53, "rev-vdW-DF2": 2.33, "RPBE": 2.35}, {"member": "(11-20)", "r²SCAN+rVV10": 2.1, "HSE06-D3(BJ)": 2.18, "rev-vdW-DF2": 2.0, "RPBE": 2.0, "ωB97M-V": 2.37}], "agreement": {"margin": 0.03, "all methods but RPBE": {"on_each_member's_sign": {"agree": 2, "disagree": 0}, "on_each_pair's_order": {"agree": 1, "disagree": 0}}, "all methods": {"on_each_member's_sign": {"agree": 2, "disagree": 0}, "on_each_pair's_order": {"agree": 1, "disagree": 0}}, "HSE06-D3(BJ) against r²SCAN+rVV10": {"on_each_member's_sign": {"agree": 2, "disagree": 0}, "on_each_pair's_order": {"agree": 1, "disagree": 0}, "mean_difference": 0.085, "mean_absolute_difference_as_percent_of_the_mean_size": 3.7, "mean_absolute_difference_in_changes_between_members_as_percent_of_their_mean_size": 2.9}, "rev-vdW-DF2 against r²SCAN+rVV10": {"on_each_member's_sign": {"agree": 2, "disagree": 0}, "on_each_pair's_order": {"agree": 1, "disagree": 0}, "mean_difference": -0.105, "mean_absolute_difference_as_percent_of_the_mean_size": 4.6, "mean_absolute_difference_in_changes_between_members_as_percent_of_their_mean_size": 2.9}, "RPBE against r²SCAN+rVV10": {"on_each_member's_sign": {"agree": 2, "disagree": 0}, "on_each_pair's_order": {"agree": 1, "disagree": 0}, "mean_difference": -0.095, "mean_absolute_difference_as_percent_of_the_mean_size": 4.2, "mean_absolute_difference_in_changes_between_members_as_percent_of_their_mean_size": 2.9}}}, {"quantity": "the largest rise on the whole way from the reactants to the products, any desorption included, in eV", "methods_and_checks": ["Plane-wave PAW DFT on slabs in the DFT code, with no zero-point terms. A learned potential proposed the structures, r²SCAN+rVV10 converged them, and any other method is a single point on those. This sort of step missed our check against measurements. Against 6 measured barriers to the desorption of H₂ from Si, Ge and diamond, and of HCl and HBr from Ge, with zero-point terms added and the lowest of our mechanisms for each, r²SCAN+rVV10 was off by 0.33 eV on average (15% of their mean size), and too high in 4. On the same structures the error was 0.34 eV (15%) in HSE06-D3(BJ), 0.43 eV (19%) in rev-vdW-DF2, 0.49 eV (21%) in RPBE. Of 8 differences over 0.3 eV between those cases, r²SCAN+rVV10 had the right sign in 8, and was off by 0.63 eV (39%) on average. Most of the references rest on desorption peaks with an assumed prefactor, and are uncertain by about 15%. The largest misses, on diamond, are each for one mechanism. RPBE has no dispersion term, so can put a state that dispersion binds, as it does a large adsorbed molecule, far too high. The methods' agreement is therefore also counted without it."], "members": [{"member": "(10-10)", "r²SCAN+rVV10": 2.44, "HSE06-D3(BJ)": 2.53, "rev-vdW-DF2": 2.33, "RPBE": 2.35}, {"member": "(11-20)", "r²SCAN+rVV10": 2.1, "HSE06-D3(BJ)": 2.18, "rev-vdW-DF2": 2.0, "RPBE": 2.0, "ωB97M-V": 2.37}], "agreement": {"margin": 0.03, "all methods but RPBE": {"on_each_member's_sign": {"agree": 2, "disagree": 0}, "on_each_pair's_order": {"agree": 1, "disagree": 0}}, "all methods": {"on_each_member's_sign": {"agree": 2, "disagree": 0}, "on_each_pair's_order": {"agree": 1, "disagree": 0}}, "HSE06-D3(BJ) against r²SCAN+rVV10": {"on_each_member's_sign": {"agree": 2, "disagree": 0}, "on_each_pair's_order": {"agree": 1, "disagree": 0}, "mean_difference": 0.085, "mean_absolute_difference_as_percent_of_the_mean_size": 3.7, "mean_absolute_difference_in_changes_between_members_as_percent_of_their_mean_size": 2.9}, "rev-vdW-DF2 against r²SCAN+rVV10": {"on_each_member's_sign": {"agree": 2, "disagree": 0}, "on_each_pair's_order": {"agree": 1, "disagree": 0}, "mean_difference": -0.105, "mean_absolute_difference_as_percent_of_the_mean_size": 4.6, "mean_absolute_difference_in_changes_between_members_as_percent_of_their_mean_size": 2.9}, "RPBE against r²SCAN+rVV10": {"on_each_member's_sign": {"agree": 2, "disagree": 0}, "on_each_pair's_order": {"agree": 1, "disagree": 0}, "mean_difference": -0.095, "mean_absolute_difference_as_percent_of_the_mean_size": 4.2, "mean_absolute_difference_in_changes_between_members_as_percent_of_their_mean_size": 2.9}}}, {"quantity": "the reaction energy, in eV", "methods_and_checks": ["Plane-wave PAW DFT on slabs in the DFT code, with no zero-point terms. A learned potential proposed the structures, r²SCAN+rVV10 converged them, and any other method is a single point on those. This sort of step missed our check against measurements. Against 6 measured barriers to the desorption of H₂ from Si, Ge and diamond, and of HCl and HBr from Ge, with zero-point terms added and the lowest of our mechanisms for each, r²SCAN+rVV10 was off by 0.33 eV on average (15% of their mean size), and too high in 4. On the same structures the error was 0.34 eV (15%) in HSE06-D3(BJ), 0.43 eV (19%) in rev-vdW-DF2, 0.49 eV (21%) in RPBE. Of 8 differences over 0.3 eV between those cases, r²SCAN+rVV10 had the right sign in 8, and was off by 0.63 eV (39%) on average. Most of the references rest on desorption peaks with an assumed prefactor, and are uncertain by about 15%. The largest misses, on diamond, are each for one mechanism. RPBE has no dispersion term, so can put a state that dispersion binds, as it does a large adsorbed molecule, far too high. The methods' agreement is therefore also counted without it."], "members": [{"member": "(10-10)", "r²SCAN+rVV10": 1.98, "HSE06-D3(BJ)": 2.11, "rev-vdW-DF2": 1.76, "RPBE": 1.62}, {"member": "(11-20)", "r²SCAN+rVV10": 1.41, "HSE06-D3(BJ)": 1.52, "rev-vdW-DF2": 1.22, "RPBE": 1.04, "ωB97M-V": 1.58}], "agreement": {"margin": 0.03, "all methods but RPBE": {"on_each_member's_sign": {"agree": 2, "disagree": 0}, "on_each_pair's_order": {"agree": 1, "disagree": 0}}, "all methods": {"on_each_member's_sign": {"agree": 2, "disagree": 0}, "on_each_pair's_order": {"agree": 1, "disagree": 0}}, "HSE06-D3(BJ) against r²SCAN+rVV10": {"on_each_member's_sign": {"agree": 2, "disagree": 0}, "on_each_pair's_order": {"agree": 1, "disagree": 0}, "mean_difference": 0.12, "mean_absolute_difference_as_percent_of_the_mean_size": 7.1, "mean_absolute_difference_in_changes_between_members_as_percent_of_their_mean_size": 3.5}, "rev-vdW-DF2 against r²SCAN+rVV10": {"on_each_member's_sign": {"agree": 2, "disagree": 0}, "on_each_pair's_order": {"agree": 1, "disagree": 0}, "mean_difference": -0.205, "mean_absolute_difference_as_percent_of_the_mean_size": 12.1, "mean_absolute_difference_in_changes_between_members_as_percent_of_their_mean_size": 5.3}, "RPBE against r²SCAN+rVV10": {"on_each_member's_sign": {"agree": 2, "disagree": 0}, "on_each_pair's_order": {"agree": 1, "disagree": 0}, "mean_difference": -0.365, "mean_absolute_difference_as_percent_of_the_mean_size": 21.5, "mean_absolute_difference_in_changes_between_members_as_percent_of_their_mean_size": 1.8}}}]}